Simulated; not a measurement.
{"material": "amorphous SiO₂/largely crystalline HfO₂ with an oxide layer of 75% Y and 25% Lu", "family": "dipole layers between amorphous silica and largely crystalline hafnia", "design": {"dopant": "Y", "codopant": "Lu", "share": 25}, "added_cations_1e14_per_cm2": {"Lu": 1.81, "Y": 5.44}, "method": "Learned potentials made this structure. NEP89 quenched the two films, and PET-MAD relaxed them, and then, with every mass set to 25 u, melted the middle of the stack at 5000 K, held it at 3200 K for 4.5 ps, cooled it to 1400 K in 9 ps and then to 100 K, and relaxed it. r²SCAN at 500 eV (PAW, Γ point, dipole correction) then relaxed it for up to 12 steps, towards 0.12 eV/Å. Atoms tagged 0 stayed where the potentials put them, and those tagged 2 moved as one body. The undoped stacks' and crystalline oxides' values were calculated beforehand in the DFT code, with the same PAW files. A threshold shift is the vacuum step of a blank, which is the same stack with a layer of HfO₂, less this stack's.", "check_against_measurements": "This method missed its check: for six elements, differences between mean shifts were 0.32 V off, where 0.25 was allowed and predicting no change gives 0.44. That supports a large change's direction, and not its size. The other quantities are unchecked. No measured shift was compared for Lu. Measured with Y alone, in other stacks: −0.14 V for 0.1 nm of its oxide, and −0.22 V for 0.7 nm (Zheng et al., IEEE Transactions on Electron Devices, 2022).", "limits": "There is no silicon channel, gate metal or fixed charge, and the layer was put at the interface by hand. The potentials have no explicit long-range electrostatics. PET-MAD's energies favour large dipoles more than r²SCAN's do, so it probably exaggerates differences between layers. The slab's free faces can set its gap. The melt's height is fixed by an assumed volume for each oxide, which the added thickness mostly repeats.", "note": "This is one small glass. Its step scatters from glass to glass by 0.6 to 1.2 V, depending on the layer, so only the mean of many is a prediction. A state's shares are as the DFT code divides it among the atoms, and another division would give other shares.", "zero_of_the_shifts": "The blank only adds HfO₂ to HfO₂, which should shift nothing, yet its vacuum step lies 0.26 ± 0.05 V from that of the stack with no layer, for an unknown cause. So the zero of these shifts is unsure by about that much, and those from the blank were mostly more negative than the measured ones.", "threshold_shift_of_all_cells_V": {"mean": -0.288, "standard_error": 0.077, "cells": 128, "mean_from_the_stack_with_no_layer": -0.024}, "r2SCAN": {"vacuum_step_hafnia_less_silica_eV": -0.27, "slab_gap_eV": 4.148, "highest_filled_state_shares": {"O": 0.96, "Si": 0.01, "Hf": 0.02, "Y": 0.0, "Lu": 0.01}, "lowest_empty_state_shares": {"O": 0.69, "Si": 0.23, "Hf": 0.01, "Y": 0.06, "Lu": 0.01}, "threshold_shift_V": -0.737, "largest_force_left_eV_per_angstrom": 0.09, "dopants": {"Lu": {"effective_coordination_number": 5.2, "oxygen_bond_angstrom": 2.199, "share_of_its_oxygens_on_Si": 0.36, "share_of_its_oxygens_on_Hf": 0.55}, "Y": {"effective_coordination_number": 5.14, "oxygen_bond_angstrom": 2.256, "share_of_its_oxygens_on_Si": 0.65, "share_of_its_oxygens_on_Hf": 0.39}}, "Si_O_Si_bridges": 38, "oxygens_on_one_Si": 20, "O_O_bonds": 0}, "structure_from_the_learned_potentials": {"cell_angstrom": [10.5, 10.5, 29.0], "elements": "O Si O Si O O O O O O Si O Si O O O O Si O Si O O O Si O O Si O O O O Si Si Si O O Si O Si O O O O O O O Si Si Si O Si O Si Si O Si O O O O Si O Si Si O O O O O O Si O O Hf O O Hf Hf Hf Hf O Hf O O Hf O Hf Hf Hf Hf O Hf O O O Hf O O Hf Hf O O O O O O O O O O O Hf Hf O O O O O Hf O Hf Hf O Hf Hf O O O Hf O O O O O O O Hf O O O O O O O O O Y Lu Y O O Lu Y O O Y O O Y O O O Y O", "tags": "01110011101001001010010001100110000011100011000111010000011110111111101121121222211212222111122112211222212212121121222121121112222112111112121111111111111111111111", "positions_angstrom": [[3.092, 1.121, 7.498], [2.309, 9.488, 10.623], [5.293, 5.918, 9.744], [8.101, 9.086, 10.76], [2.183, 6.984, 5.707], [3.866, 6.94, 7.748], [1.881, 2.056, 9.674], [2.363, 5.037, 16.165], [1.747, 0.237, 11.619], [9.058, 6.115, 8.416], [3.994, 1.423, 15.988], [5.565, 9.463, 7.34], [1.804, 0.98, 8.464], [0.121, 5.849, 10.419], [3.583, 2.873, 5.684], [0.832, 9.074, 6.346], [9.148, 2.625, 10.393], [8.568, 6.41, 6.906], [1.99, 10.018, 9.126], [7.041, 9.083, 7.902], [3.903, 4.361, 7.981], [0.02, 3.487, 14.46], [1.005, 6.893, 8.019], [4.42, 4.039, 6.467], [9.868, 6.897, 6.017], [7.136, 9.304, 12.0], [8.663, 1.241, 11.144], [9.535, 0.22, 5.338], [8.294, 2.97, 7.967], [1.441, 2.8, 12.21], [3.853, 9.341, 10.985], [8.001, 0.454, 5.87], [0.483, 0.132, 6.072], [3.167, 1.306, 5.893], [6.786, 10.088, 5.132], [8.024, 4.979, 6.283], [3.281, 5.719, 15.006], [9.055, 7.82, 10.54], [9.076, 6.305, 10.019], [7.524, 7.674, 7.148], [7.779, 2.079, 5.692], [0.487, 0.898, 7.519], [7.04, 9.049, 9.492], [0.539, 0.848, 16.061], [7.997, 10.326, 7.4], [5.934, 3.531, 6.674], [3.774, 6.914, 6.103], [7.768, 2.734, 9.484], [2.291, 1.809, 11.256], [5.488, 1.891, 16.314], [7.532, 3.424, 6.616], [4.84, 5.195, 14.94], [3.947, 5.738, 8.854], [5.308, 9.598, 5.743], [4.627, 8.132, 5.392], [0.841, 7.464, 6.495], [4.285, 0.281, 5.326], [7.172, 1.347, 10.3], [3.105, 1.314, 17.356], [1.519, 8.047, 10.568], [7.536, 1.668, 13.932], [4.343, 5.45, 5.639], [1.326, 6.73, 9.635], [6.298, 5.02, 10.67], [7.847, 5.597, 10.774], [3.425, 7.337, 15.324], [3.875, 1.88, 11.626], [2.639, 5.8, 9.798], [7.348, 3.26, 14.206], [1.712, 0.873, 5.261], [10.0, 6.882, 15.573], [6.537, 3.713, 9.724], [3.68, 3.081, 21.861], [6.431, 8.283, 18.601], [3.016, 4.834, 20.311], [8.88, 8.328, 23.815], [4.135, 8.864, 16.37], [10.177, 3.076, 23.444], [2.266, 8.329, 22.343], [4.929, 3.077, 23.445], [6.4, 10.077, 22.053], [1.155, 8.3, 18.372], [5.953, 8.013, 16.484], [8.929, 6.576, 21.858], [9.118, 10.18, 19.738], [8.88, 1.33, 23.815], [10.177, 6.576, 23.443], [10.178, 10.076, 23.444], [7.514, 1.327, 22.34], [1.102, 4.789, 17.659], [7.789, 6.714, 18.304], [3.637, 2.902, 19.734], [2.074, 3.276, 18.521], [8.929, 10.076, 21.858], [3.631, 8.33, 23.819], [6.617, 4.882, 18.294], [1.999, 6.466, 18.451], [3.63, 4.834, 23.82], [2.264, 4.83, 22.344], [3.614, 6.679, 19.776], [9.978, 5.534, 16.535], [0.821, 4.827, 23.866], [3.63, 1.33, 23.818], [8.88, 4.828, 23.816], [1.152, 6.579, 22.055], [10.329, 3.019, 17.591], [8.931, 3.077, 21.857], [6.074, 8.326, 23.864], [10.185, 8.151, 19.732], [6.402, 3.076, 22.055], [2.855, 9.213, 17.894], [4.928, 10.076, 23.445], [1.126, 1.46, 17.984], [7.719, 8.425, 20.242], [6.073, 1.327, 23.866], [7.682, 4.801, 20.164], [1.151, 3.077, 22.056], [1.152, 10.079, 22.055], [7.515, 4.827, 22.34], [4.954, 1.248, 19.879], [2.264, 1.328, 22.344], [9.029, 6.525, 19.818], [7.921, 9.956, 18.076], [7.514, 8.328, 22.34], [3.852, 10.083, 19.655], [7.186, 4.999, 16.384], [5.202, 6.364, 18.563], [3.68, 10.078, 21.86], [4.928, 6.576, 23.444], [6.401, 6.576, 22.053], [3.68, 6.58, 21.86], [7.817, 3.087, 18.088], [8.588, 7.717, 15.428], [0.822, 8.327, 23.868], [7.812, 1.31, 20.152], [2.424, 1.143, 20.069], [9.145, 3.089, 19.614], [5.205, 3.529, 18.678], [10.216, 4.943, 19.414], [0.822, 1.326, 23.868], [10.292, 1.468, 19.706], [6.073, 4.826, 23.866], [2.398, 8.376, 20.211], [5.243, 9.919, 18.02], [3.28, 2.357, 14.833], [2.678, 5.262, 13.57], [9.313, 9.865, 16.288], [0.761, 4.854, 13.01], [6.634, 6.54, 15.112], [9.212, 10.315, 10.659], [3.956, 10.425, 15.264], [6.324, 1.419, 18.265], [5.012, 3.343, 13.602], [10.479, 6.446, 14.114], [5.744, 4.724, 12.113], [5.419, 0.178, 11.508], [0.349, 8.004, 16.483], [8.245, 1.037, 15.257], [1.236, 1.795, 14.232], [0.104, 10.089, 18.216], [8.669, 1.386, 12.732], [6.079, 1.253, 13.337], [8.814, 3.515, 15.943], [4.957, 8.37, 20.018]]}, "structure_after_r2SCAN": {"cell_angstrom": [10.5, 10.5, 29.0], "elements": "O Si O Si O O O O O O Si O Si O O O O Si O Si O O O Si O O Si O O O O Si Si Si O O Si O Si O O O O O O O Si Si Si O Si O Si Si O Si O O O O Si O Si Si O O O O O O Si O O Hf O O Hf Hf Hf Hf O Hf O O Hf O Hf Hf Hf Hf O Hf O O O Hf O O Hf Hf O O O O O O O O O O O Hf Hf O O O O O Hf O Hf Hf O Hf Hf O O O Hf O O O O O O O Hf O O O O O O O O O Y Lu Y O O Lu Y O O Y O O Y O O O Y O", "tags": "01110011101001001010010001100110000011100011000111010000011110111111101121121222211212222111122112211222212212121121222121121112222112111112121111111111111111111111", "positions_angstrom": [[3.092, 1.121, 7.498], [2.274, 9.445, 10.597], [5.292, 5.91, 9.744], [8.153, 9.069, 10.717], [2.183, 6.984, 5.707], [3.866, 6.94, 7.748], [1.846, 2.089, 9.601], [1.95, 4.827, 15.707], [1.742, 0.222, 11.56], [9.058, 6.115, 8.416], [3.625, 1.214, 15.518], [5.565, 9.463, 7.34], [1.804, 0.98, 8.464], [0.114, 5.793, 10.383], [3.583, 2.873, 5.684], [0.832, 9.074, 6.346], [9.132, 2.646, 10.404], [8.568, 6.41, 6.906], [2.006, 10.015, 9.104], [7.041, 9.083, 7.902], [3.903, 4.361, 7.981], [-0.285, 3.297, 14.092], [1.005, 6.893, 8.019], [4.42, 4.039, 6.467], [9.868, 6.897, 6.017], [7.188, 9.284, 11.943], [8.66, 1.199, 11.029], [9.535, 0.22, 5.338], [8.294, 2.97, 7.967], [1.364, 2.741, 12.01], [3.807, 9.208, 10.928], [8.001, 0.454, 5.87], [0.483, 0.132, 6.072], [3.167, 1.306, 5.893], [6.786, 10.088, 5.132], [8.024, 4.979, 6.283], [2.936, 5.541, 14.636], [9.109, 7.82, 10.471], [9.082, 6.296, 10.009], [7.524, 7.674, 7.148], [7.779, 2.079, 5.692], [0.487, 0.898, 7.519], [7.031, 9.035, 9.486], [0.227, 0.574, 15.655], [7.997, 10.326, 7.4], [5.934, 3.531, 6.674], [3.774, 6.914, 6.103], [7.758, 2.764, 9.486], [2.301, 1.788, 11.15], [5.113, 1.77, 15.761], [7.532, 3.424, 6.616], [4.467, 4.969, 14.716], [3.947, 5.738, 8.854], [5.308, 9.598, 5.743], [4.627, 8.132, 5.392], [0.841, 7.464, 6.495], [4.285, 0.281, 5.326], [7.2, 1.311, 10.143], [2.786, 1.076, 16.905], [1.439, 8.038, 10.542], [7.32, 1.472, 13.691], [4.343, 5.45, 5.639], [1.317, 6.711, 9.629], [6.29, 5.076, 10.742], [7.85, 5.628, 10.78], [3.03, 7.153, 14.926], [3.892, 1.857, 11.41], [2.638, 5.803, 9.786], [7.105, 3.066, 13.822], [1.712, 0.873, 5.261], [9.653, 6.686, 15.153], [6.541, 3.719, 9.852], [3.282, 2.837, 21.366], [6.069, 8.047, 18.091], [2.653, 4.593, 19.81], [8.482, 8.084, 23.321], [3.796, 8.686, 15.903], [9.779, 2.832, 22.949], [1.868, 8.085, 21.848], [4.531, 2.833, 22.95], [6.003, 9.833, 21.558], [0.8, 8.084, 17.931], [5.592, 7.786, 15.969], [8.532, 6.332, 21.363], [8.735, 9.934, 19.267], [8.482, 1.086, 23.32], [9.779, 6.332, 22.948], [9.78, 9.832, 22.95], [7.116, 1.083, 21.845], [0.743, 4.558, 17.235], [7.417, 6.482, 17.814], [3.287, 2.666, 19.242], [1.74, 3.035, 18.023], [8.531, 9.832, 21.363], [3.233, 8.086, 23.324], [6.235, 4.661, 17.786], [1.619, 6.238, 17.993], [3.233, 4.59, 23.325], [1.867, 4.586, 21.849], [3.244, 6.441, 19.284], [9.631, 5.347, 16.122], [0.423, 4.583, 23.371], [3.233, 1.086, 23.323], [8.483, 4.584, 23.322], [0.754, 6.335, 21.56], [9.978, 2.78, 17.174], [8.533, 2.833, 21.362], [5.676, 8.082, 23.369], [9.81, 7.9, 19.264], [6.004, 2.832, 21.56], [2.495, 8.989, 17.418], [4.53, 9.832, 22.95], [0.779, 1.217, 17.571], [7.331, 8.177, 19.754], [5.675, 1.083, 23.372], [7.285, 4.575, 19.671], [0.754, 2.833, 21.562], [0.754, 9.835, 21.561], [7.117, 4.583, 21.845], [4.586, 1.012, 19.397], [1.866, 1.084, 21.849], [8.642, 6.289, 19.333], [7.56, 9.678, 17.605], [7.116, 8.084, 21.846], [3.493, 9.848, 19.167], [6.85, 4.813, 15.899], [4.819, 6.124, 18.071], [3.282, 9.834, 21.365], [4.53, 6.332, 22.949], [6.003, 6.332, 21.558], [3.282, 6.336, 21.365], [7.452, 2.882, 17.605], [8.232, 7.485, 14.976], [0.425, 8.083, 23.373], [7.419, 1.073, 19.642], [2.041, 0.896, 19.55], [8.766, 2.852, 19.146], [4.846, 3.277, 18.181], [9.841, 4.703, 18.973], [0.425, 1.082, 23.373], [9.907, 1.233, 19.264], [5.675, 4.582, 23.371], [2.028, 8.146, 19.729], [4.896, 9.71, 17.517], [2.906, 2.16, 14.388], [2.453, 5.154, 13.144], [8.969, 9.61, 15.871], [0.52, 4.688, 12.677], [6.278, 6.304, 14.562], [9.251, 10.297, 10.524], [3.64, 10.233, 14.765], [5.955, 1.217, 17.764], [4.792, 3.156, 13.445], [10.192, 6.302, 13.704], [5.755, 4.924, 12.221], [5.406, 0.037, 11.253], [-0.006, 7.805, 16.05], [7.91, 0.887, 15.063], [0.842, 1.551, 13.849], [-0.262, 9.855, 17.789], [8.601, 1.214, 12.619], [5.911, 1.017, 13.065], [8.515, 3.376, 15.563], [4.589, 8.138, 19.507]]}, "run_times": ["melt and quench of 2 cells with the learned potential PET-MAD, 64 runs (164 atoms): 2,551 to 5,134 s each on 4 vCPUs (AMD EPYC, Intel Xeon).", "r²SCAN relaxation, 128 runs (164 atoms): 140 to 786 s each on 16 vCPUs (AMD EPYC, Intel Xeon).", "HSE06 single point, 4 runs (164 atoms): 558 to 772 s each on 16 vCPUs (AMD EPYC)."]}